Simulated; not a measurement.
{"formula": "CoMoTeO6", "space_group": "P2_12_12", "property": "piezoelectric response", "method": {"name": "r²SCAN+U+rVV10 (U = 2.3 eV on Co and 2.7 eV on Mo), from the Berry phases and stresses of strained cells, the Born charges and the vibrations at Γ, at 0 K, with those charges from Berry phases, and with the electronic permittivity in HSE06, in its magnetic order", "program": "dft", "known_error": "In our tests of r²SCAN on three crystals like wurtzite, d₃₃ was 2 to 20% from the measured one, and a soft crystal's coefficients, or those whose electrons' and atoms' parts largely cancel, can be much further off; none of those tests was on a magnet."}, "notes": ["Perturbation theory here doesn't take r²SCAN with spin, so the electronic permittivity, on which k² and g rest in part, is HSE06's. In our tests HSE06's electronic permittivity was 5% below the measured one in MnO, and 7 to 25% below PBEsol+U's in four oxides.", "The coefficients are the independent ones of one domain, in Voigt's notation, with x along a and y in the plane of a and b. e is for a held strain, and d for a free crystal.", "The values leave out spin–orbit coupling.", "The remaining notes are on the crystal's structure and ground state.", "In our tests on oxides, the gap in r²SCAN with a U missed measured ones by 0.5 eV on average, and was about as often too wide as too narrow.", "r²SCAN+U+rVV10 can choose the wrong magnetic order, or give one to a crystal that really has none."], "caution": "Some of these results are doubtful; see the notes after them.", "values": {"largest_longitudinal_e_C_per_m2": 0.09, "largest_longitudinal_d_pC_per_N": 1.5, "largest_shear_d_pC_per_N": 5.0, "size_of_hydrostatic_d_pC_per_N": 0.0, "largest_longitudinal_g_mV_m_per_N": 12.5, "largest_thickness_coupling_k2_percent": 0.1, "largest_shear_thickness_coupling_k2_percent": 0.2, "largest_clamped_film_e31f_C_per_m2": 0.14, "largest_harvesting_figure_GPa": 0.1, "e_C_per_m2": {"e14": 0.03, "e25": 0.13, "e36": 0.07}, "d_pC_per_N": {"d14": 1.7, "d25": 5.0, "d36": 1.3}, "elastic_constants_GPa": {"C11": 179, "C12": 82.6, "C13": 34.8, "C22": 164, "C23": 18.0, "C33": 89.5, "C44": 18.7, "C55": 25.9, "C66": 53.0}}, "structure": {"cell": {"a": 5.058, "b": 5.218, "c": 8.758}, "sites": [["Co", "2a", 0, 0, 0.0232], ["Mo", "2b", 0, 0.5, 0.6912], ["Te", "2b", 0, 0.5, 0.25], ["O", "4c", 0.1574, 0.7108, 0.5722], ["O", "4c", 0.2194, 0.3181, 0.1098], ["O", "4c", 0.2451, 0.8143, 0.2033]], "relaxed_in": "r²SCAN+U+rVV10 (U = 2.3 eV on Co and 2.7 eV on Mo)", "starting_structure": "a measured one from the Crystallography Open Database"}, "ground_state": {"method": "r²SCAN+U+rVV10", "program": "dft", "energy_above_hull_meV_per_atom": 12, "magnetic_order": "antiferromagnetic"}, "notes_on_the_results": {"notes": ["The longitudinal e is largest in size along (x, y, z) = (0.58, 0.58, 0.58), at +0.09 C/m². Of that, +0.41 comes from the electrons with the atoms held, and −0.32 from the atoms' shifts.", "A plate's most nearly longitudinal thickness vibration has a coupling k² of up to 0.1%, with the plate's normal along (x, y, z) = (0.43, 0.48, 0.77). Along it, the static permittivity with the cell held is 11.9, and the stiffness against stretching is 95 GPa. A shear thickness vibration's k² is up to 0.2%, with the normal along (x, y, z) = (0.00, 0.54, 0.84). Its motion is along (x, y, z) = (1.00, 0.00, 0.00), with an e of 0.09 C/m² in size and a stiffness at zero field of 33.8 GPa. The static permittivity along that normal is 11.3.", "In a film that its substrate holds in the plane, the transverse coefficient e₃₁,f, which is the charge on its faces for a stretch in the plane, is up to 0.14 C/m² in size, with the film's normal along (x, y, z) = (0.36, 0.85, 0.39). With that normal, e₃₁,f is −0.14 C/m² for a stretch along (x, y, z) = (0.71, 0.02, −0.70), against +0.03 for one across that. Of the −0.14, −0.56 comes from the electrons with the atoms held, and +0.42 from the atoms' shifts, to which the vibration at 72 cm⁻¹ (49% Te, 28% O and 21% Mo, by kinetic energy) gives +0.31. The harvesting figure e₃₁,f²/ε is up to 0.1 GPa, with the normal along (x, y, z) = (0.42, 0.74, 0.52), where the film's relative permittivity is 16.3.", "In size, the largest longitudinal d is 1.5 pC/N, along (x, y, z) = (0.58, 0.58, 0.58). The largest voltage coefficient g of a plate with electrodes on its faces, which is d over the free crystal's permittivity, both along its normal, is 12.5 mV m/N, along (x, y, z) = (0.54, 0.49, 0.68). The largest shear coefficient of any cut is 5.0 pC/N in size, with the field along b, and the shear in the plane normal to the field. The crystal isn't polar, so an equal pressure on all sides gives no polarisation.", "The electrons' and the atoms' parts largely cancel, so e and the figures that follow from it are rough.", "For comparison, the crystal was relaxed again and calculated wholly in PBEsol, with a U of 3.32 eV on Co and 4.38 eV on Mo, without dispersion forces. Its volume there is 0.3% larger. That gives a largest longitudinal e of 0.06 C/m² and d of 0.5 pC/N. That relaxation, and any run in PBEsol with phonons or Berry phases, count in this record's times, but not in its values."]}, "run_times": {"this_property": ["r²SCAN+U+rVV10 finite-difference Γ-point phonons with their ground state (18 atoms, 64 k-points, spin-polarised): 83 min on 16 vCPUs (AMD EPYC).", "r²SCAN+U+rVV10 single point with Berry-phase polarisation, 21 runs (18 atoms, 144 k-points, spin-polarised): 84 s to 3.9 min each on 16 vCPUs, summing to 45 min.", "r²SCAN+U+rVV10 single point with Berry-phase polarisation, 7 runs (18 atoms, 144 k-points, spin-polarised): 20 to 23 s each on one H100 GPU, summing to 2.5 min.", "r²SCAN+U+rVV10 single point with Berry-phase polarisation, 7 runs (18 atoms, 75 k-points, spin-polarised): 2.6 to 14 min each on 4 vCPUs, summing to 41 min.", "HSE06 single point (18 atoms, 18 k-points, spin-polarised): 1.7 min on 16 vCPUs (AMD EPYC).", "HSE06 DFPT permittivity and Born charges with their ground state (18 atoms, 18 k-points, spin-polarised): 13 min on 16 vCPUs (AMD EPYC 9R45).", "PBEsol+U single point, 4 runs (18 atoms, spin-polarised): from 11 s (24 k-points, light settings) to 31 s (48 k-points) on 4 vCPUs, summing to 80 s.", "PBEsol+U search for the lowest filling of the orbitals, 2 runs (18 atoms, 18 k-points, spin-polarised, light settings): 18 to 94 s each on 4 vCPUs.", "PBEsol+U relaxation, 2 runs (18 atoms, spin-polarised): 28 s (150 k-points, 2 steps) and 31 s (48 k-points, 8 steps) on 16 vCPUs (Intel Xeon).", "PBEsol+U single point with band energies, 2 runs (18 atoms, 150 k-points, spin-polarised): 80 s (bands at 101 k-points) and 84 s (bands at 24 k-points) on 4 vCPUs.", "PBEsol+U DFPT Γ-point phonons, permittivity and Born charges with their ground state (18 atoms, 64 k-points, 240-point k-mesh for the field's response in a reduced basis, spin-polarised): 31 min on 16 vCPUs (AMD EPYC).", "PBEsol+U single point with Berry-phase polarisation, 6 runs (18 atoms, 75 k-points, spin-polarised): 77 s to 5.6 min each on 4 vCPUs, summing to 17 min.", "PBEsol+U single point with Berry-phase polarisation (18 atoms, 75 k-points, spin-polarised): 54 s on 16 vCPUs (AMD EPYC).", "Together these used 51 vCPU-hours and 2.5 min of an H100."]}}